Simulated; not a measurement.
{"formula": "BaCa2Ga2", "space_group": "I4/mmm", "property": "relaxed structure and formation energy", "method": {"name": "r²SCAN", "program": "dft", "known_error": "On alloys and other crystals with few anions or none in our tests, it missed measured formation enthalpies by 0.05 eV per atom and volumes by 1.5% on average. Its competing phases and elements may have used any of our builds. Put on one zero, their energies agreed within 0.13 meV per atom in nine of ten, but about one magnetic run in fifty ended in another state."}, "notes": ["A learned potential took the relaxation's first steps, and DFT finished it. No distortion of lower symmetry was looked for, except any that an order of spins or orbitals brings, so the crystal may be unstable against one.", "The hull is built from a list of measured and predicted phases of these elements, in the same method. Most of those were relaxed by a learned potential and then loosely by DFT, which in a few left the potential's cell as it was.", "The states at the Fermi level are averaged over about 0.1 eV.", "The formation energy is relative to bcc Ba, fcc Ca and α-Ga.", "Our list of phases has no other structure of this formula, so none was compared."], "structure": {"cell": {"a": 5.12, "c": 12.487}, "sites": [["Ba", "2a", 0, 0, 0], ["Ca", "4d", 0, 0.5, 0.25], ["Ga", "4e", 0, 0, 0.4014]], "relaxed_in": "r²SCAN", "before_relaxation": {"source": "a calculated one from the Open Quantum Materials Database", "space_group": "I4/mmm", "cell": {"a": 5.096, "c": 12.684}, "sites": [["Ba", "2a", 0, 0, 0], ["Ca", "4d", 0, 0.5, 0.25], ["Ga", "4e", 0, 0, 0.4012]]}}, "values": {"formation_energy_eV_per_atom": -0.358, "energy_above_hull_meV_per_atom": 85, "cohesive_energy_eV_per_atom": 2.73, "band_gap_eV": 0.0, "states_at_fermi_level_per_eV_per_atom": 0.85, "unenhanced_sommerfeld_coefficient_mJ_per_K2_per_mol_of_atoms": 2.0, "density_g_per_cm3": 3.62, "volume_Å3_per_atom": 32.73, "magnetic_order": "none", "dimensions_of_bonding": 3, "is_polar": false, "nearest_neighbours_Å": {"Ga–Ga": 2.46, "Ca–Ga": 3.18, "Ba–Ga": 3.82}, "neighbours": {"Ba": "8 Ga at 3.82 Å and 8 Ca at 4.04 Å", "Ca": "4 Ga at 3.18 Å, 4 Ca at 3.62 Å and 4 Ba at 4.04 Å [distorted cuboctahedron]", "Ga": "1 Ga at 2.46 Å, 4 Ca at 3.18 Å and 4 Ba at 3.82 Å"}, "lowest_mixture_of_other_formulas": [{"formula": "Ba8Ga7", "space_group": "P2_13", "share_of_atoms": 0.375, "formation_energy_eV_per_atom": -0.468, "structure_is_from": "the Materials Project"}, {"formula": "Ca28Ga11", "space_group": "Imm2", "share_of_atoms": 0.361, "formation_energy_eV_per_atom": -0.362, "structure_is_from": "the Materials Project"}, {"formula": "Ca8Ga7", "space_group": "P2_13", "share_of_atoms": 0.264, "formation_energy_eV_per_atom": -0.519, "structure_is_by_analogy": true}], "energy_above_that_mixture_meV_per_atom": 85}, "notes_on_the_results": {"notes": ["Weak moments appear on a coarse mesh of k-points, but not on the finest."]}, "run_times": {"relaxation_and_ground_state": ["The learned potential PET-MAD, first guess at the structure, which DFT may not use (5 atoms): 16 s on 4 vCPUs (Intel Xeon).", "r²SCAN single point, 6 runs (5 atoms): from 5 s (200 k-points, light settings) to 86 s (576 k-points, spin-polarised) on 4 vCPUs (Intel Xeon), summing to 2.9 min.", "r²SCAN relaxation (5 atoms, 243 k-points, spin-polarised, 5 steps): 30 s on 4 vCPUs (Intel Xeon).", "r²SCAN single point with band energies (5 atoms, 256 k-points, bands at 153 k-points): 24 s on 4 vCPUs (Intel Xeon).", "Together these used 16 vCPU-minutes."]}}